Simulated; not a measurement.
{"formula": "RhIr2Cu", "space_group": "C2/m", "property": "plasma frequency and Fermi velocity", "method": {"name": "r²SCAN", "program": "The DFT code and BoltzTraP2 26.3.1", "known_error": "In our tests on 28 metals, its plasma frequencies missed the measured ones by 13% in the median and were mostly too high, most of all in the magnets Fe and FeSn, at 1.7 and 2.6 times the measured."}, "notes": ["BoltzTraP2 interpolated the bands from 3007 irreducible k-points. The sums over the Fermi surface are at 300 K, without spin–orbit coupling. The plasma frequency is Drude's, unscreened. All electrons are taken to have one mean free path λ, which isn't calculated. Correlations that make electrons heavier are left out."], "values": {"plasma_frequency_eV": 6.09, "rms_fermi_velocity_1e5_m_per_s": 5.24, "resistivity_times_mean_free_path_1e-16_ohm_m2": 7.82, "lowest_plasma_frequency_eV": 3.55, "highest_plasma_frequency_eV": 7.41, "resistivity_times_mean_free_path_along_best_axis_1e-16_ohm_m2": 5.5, "resistivity_times_mean_free_path_along_worst_axis_1e-16_ohm_m2": 18.2}, "structure": {"cell": {"a": 8.812, "b": 2.699, "c": 4.628, "beta": 100.29}, "sites": [["Rh", "2a", 0, 0, 0], ["Ir", "4i", 0.2515, 0, 0.747], ["Cu", "2d", 0, 0.5, 0.5]], "relaxed_in": "r²SCAN", "starting_structure": "a calculated one from the Alexandria database"}, "ground_state": {"method": "r²SCAN", "program": "dft", "energy_above_hull_meV_per_atom": 49, "magnetic_order": "none"}, "notes_on_the_results": {"notes": ["The plasma frequency is 7.41 eV along b, 6.60 at 4° from the normal to the ab plane and 3.55 at 4° from a, with a root mean square of 6.09. On their own k-mesh, these sums have 0.70 states per eV and atom at the Fermi level.", "The resistivity times λ is 5.50 × 10⁻¹⁶ Ω m² along b, 6.80 at 2° from the normal to the ab plane and 18.2 at 2° from a, with a harmonic mean of 7.82."]}, "run_times": {"this_property": ["r²SCAN single point with band energies, 3 runs (4 atoms, 900 k-points): from 14 s to 23 s (both of those: bands at 320 k-points) on 4 vCPUs (AMD EPYC), summing to 52 s.", "r²SCAN single point with band energies, 3 runs (4 atoms, 900 k-points): from 7 s (bands at 1,031 k-points) to 17 s (bands at 1,504 k-points) on 16 vCPUs (AMD EPYC), summing to 37 s.", "BoltzTraP2, band interpolation and Boltzmann transport, 3 runs (4 atoms): from 8 s (6 bands, 396 irreducible k-points) to 57 s (7 bands, 3,007 irreducible k-points) on 4 vCPUs (AMD EPYC), summing to 80 s.", "Together these used 19 vCPU-minutes."]}}